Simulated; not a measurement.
{"formula": "Ca11InSb9", "space_group": "Iba2", "property": "surface energy and band edges", "of": {"face": "(1 0 1)", "terminations": ["Ca, with 2 Sb at 0.14 Å beneath it as cut", "Ca, with In at 0.35 Å beneath it as cut"]}, "method": {"name": "r²SCAN+rVV10 on a slab", "program": "dft"}, "notes": ["The cut parts a slightly buckled plane of atoms, and a face that ends in the whole plane can have very different values.", "The slab's two sides differ, so its energy and stress are their means, and any pair of numbers is in the order of the terminations.", "The slab is bare and stoichiometric. A learned potential (PET-OMat) chose its cut.", "The values leave out spin–orbit coupling.", "The remaining notes are on the crystal's structure and ground state.", "Without spin–orbit coupling, a narrow gap in r²SCAN+rVV10 of a compound of Sb, Te, Hg or Tl can be too wide as well as too narrow."], "caution": "Some of these results are doubtful; see the notes after them.", "structure": {"cell": {"a": 11.833, "b": 12.521, "c": 16.728}, "sites": [["Ca", "4a", 0, 0, 0], ["Ca", "8c", 0.073, 0.2779, 0.0173], ["Ca", "8c", 0.088, 0.2733, 0.3351], ["Ca", "8c", 0.1632, 0.1765, 0.6763], ["Ca", "8c", 0.1836, 0.4431, 0.8039], ["Ca", "8c", 0.1826, 0.447, 0.5463], ["In", "4a", 0, 0, 0.2833], ["Sb", "4b", 0, 0.5, 0.424], ["Sb", "8c", 0.0356, 0.3914, 0.1784], ["Sb", "8c", 0.1352, 0.1189, 0.1705], ["Sb", "8c", 0.1512, 0.1431, 0.8664], ["Sb", "8c", 0.1753, 0.1769, 0.4938]], "relaxed_in": "r²SCAN+rVV10", "starting_structure": "a calculated one from the Materials Project", "slab": {"atoms": 126, "thickness_A": 29.0, "surface_cell": {"a": 12.01, "b": 12.01, "gamma": 117.1}}}, "values": {"mean_surface_energy_J_per_m2": null, "ionisation_energy_eV": null, "electron_affinity_eV": null}, "ground_state": {"method": "r²SCAN+rVV10", "program": "dft", "energy_above_hull_meV_per_atom": 0, "magnetic_order": "none"}, "notes_on_the_results": {"notes": ["As cut, the slab has an electric field inside, from a polar cut or from charge that passes between its sides, and it wasn't relaxed. Another termination of this face needn't have one. Such a field tilts a slab's levels, and makes its energy depend on its thickness. So its figures are unreliable, and none is given as a value.", "The cut breaks 17.1 Ca–Sb (3.04 to 3.66 Å) and 1.6 In–Sb (2.89 Å) bonds per nm², besides 3.9 Ca–Ca (3.76 to 3.89 Å), 1.6 Ca–Sb (3.77 to 3.89 Å) and 0.8 Ca–In (3.44 Å) contacts, for the two new faces together."], "on_the_method": {"known_error": "None applies, since it gives no value."}}, "run_times": {"this_property": ["The learned potential PET-OMat, first guess at the structure, which DFT may not use (42 atoms): 7 s on 4 vCPUs (Intel Xeon).", "The learned potential PET-OMat, screening and relaxations of candidate slabs, 3 runs (at most 128 atoms): from 82 s (1 face) to 5.5 min (12 faces) on 16 vCPUs, summing to 8.2 min.", "r²SCAN+rVV10 relaxation in a fixed cell, 6 runs (cell with vacuum): from 82 s (126 atoms, 2 k-points, 7 steps) to 5.3 min (126 atoms, 4 k-points, 7 steps) on 16 vCPUs, summing to 18 min.", "r²SCAN+rVV10 relaxation in a fixed cell (126 atoms, 12 k-points, cell with vacuum, 5 steps): 6.5 min on 32 vCPUs (Intel Xeon).", "r²SCAN+rVV10 single point, 20 runs: from 12 s (42 atoms, 12 k-points) to 6.9 min (126 atoms, 9 k-points, cell with vacuum) on 16 vCPUs, summing to 50 min.", "r²SCAN+rVV10 single point, 5 runs (126 atoms, 25 k-points, cell with vacuum): 5.5 to 11 min each on 32 vCPUs (Intel Xeon), summing to 44 min.", "r²SCAN+rVV10 single point with band energies, 4 runs: from 17 s (42 atoms, 2×2×2 k-mesh, bands at 1 k-point) to 16 min (126 atoms, 9 k-points, bands at 14 k-points, cell with vacuum) on 16 vCPUs (Intel Xeon), summing to 31 min.", "r²SCAN+rVV10 single point with band energies (126 atoms, 25 k-points, bands at 14 k-points, cell with vacuum): 9.4 min on 32 vCPUs (AMD EPYC).", "HSE06 single point with band energies (42 atoms, 4 k-points, bands at 3 k-points): 75 s on 32 vCPUs (Intel Xeon).", "HSE06 single point, 3 runs (84 atoms, cell with vacuum): from 9.6 min to 13 min (both of those: 4 k-points) on 16 vCPUs (Intel Xeon), summing to 34 min.", "Together these used 71 vCPU-hours.", "These runs were for 5 cuts of its faces together."]}}